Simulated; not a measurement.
{"formula": "Sr3Zn2Al7", "space_group": "R-3m", "property": "optical response and colour of a metal", "method": {"name": "r²SCAN", "program": "dft", "known_error": "In our tests on 21 metals, its reflectance near 633 nm missed the measured one by 4 percentage points in the median, but by 19 to 28 in copper, TiN and AuAl₂, and in an earlier test by 38 in VN."}, "notes": ["The spectrum is that of independent particles, without local fields or spin–orbit coupling. The free electrons' damping isn't calculated, but taken as 0.1 eV. The transitions between bands are smeared by 0.1 eV, and their lifetimes, which would smooth peaks and dips, are left out.", "A reflectance is a flat surface's at normal incidence, and the colour is that of its mirror reflection in daylight. They and ε are means over polarisations. The film is free-standing and has that mean ε, and the sunlight is AM1.5G. The sphere is far smaller than the wavelength, and a value for a range is a mean over photon energy.", "The lowest plasmon is taken as the first energy at which ε₁ rises through zero with an ε₂ under 2, or under 5 if that zero is sharp. The strongest peak of energy loss can lie far higher. Over 8 eV ε₁ often grazes zero, so the plasmon can be many eV wide, and another zero could have counted. Its energy hasn't been tested against measurement."], "values": {"unscreened_plasma_energy_of_free_electrons_eV": 4.5, "least_unscreened_plasma_energy_over_polarisations_eV": 3.74, "polarisation_of_plasmon_and_onset": "across c", "lowest_plasmon_eV": 12.73, "interband_onset_eV": null, "reflectance_percent": {"450 nm": 62, "550 nm": 65, "633 nm": 64, "650 nm": 64}, "permittivity_at_633_nm": {"ε1": -8.3, "ε2": 26}, "interband_ε2": {"0.5 eV": 45, "0.75 eV": 53, "1 eV": 47, "1.25 eV": 42, "1.5 eV": 36, "2 eV": 25, "3 eV": 14, "5 eV": 3.8}, "plasmonic_quality_−ε1/ε2_at_633_nm": 0.33, "colour_CIELAB": {"L*": 84, "a*": -1, "b*": 2, "C*": 3}, "sunlight_absorbed_by_an_opaque_piece_percent": 33, "daylight_through_a_10_nm_film_percent": 18, "width_of_hyperbolic_range_eV": 0.0, "absorption_of_a_small_sphere_in_water_um2_per_um3": {"400 to 700 nm": 14, "700 to 1350 nm": 3.8}, "mean_interband_ε2_from_800_to_2500_nm": 45}, "structure": {"cell": {"a": 5.777, "c": 26.714}, "sites": [["Sr", "3a", 0, 0, 0], ["Sr", "6c", 0, 0, 0.142], ["Zn", "6c", 0, 0, 0.3353], ["Al", "3b", 0, 0, 0.5], ["Al", "18h", 0.1638, 0.8362, 0.2546]], "relaxed_in": "r²SCAN", "starting_structure": "a calculated one from the Alexandria database"}, "ground_state": {"method": "r²SCAN", "program": "dft", "energy_above_hull_meV_per_atom": 35, "magnetic_order": "none"}, "notes_on_the_results": {"notes": ["The free electrons' plasma energy is 4.50 eV (4.8 across c and 3.7 along c). The plasmon is given for light polarised across c, where the crystal conducts best. With the transitions between bands, the lowest plasmon lies at 12.73 eV, where that polarisation's ε₁ rises through zero and ε₂, with the free electrons' part, is 0.24.", "For light polarised across c, the ε₂ of the transitions between bands is already over 1 at 0.3 eV, the lowest energy that is looked at, so no onset is given. A clear window, in which it stays under 1 just above the plasmon, is looked for only where the plasmon lies under 5 eV.", "The absorption of a small sphere of it in water has no strong, clear peak between 0.5 and 5 eV, but rises to 101 μm² per μm³ by 5 eV. The sphere's plasmon needs ε₁ near −3.5 and a small ε₂.", "From 0.98 eV to 1.33 eV, ε₁ is negative for one polarisation and positive for another, and that is the widest of several such stretches. But to count as hyperbolic it has to be larger in size than ε₂ in both, and no such range is 0.05 eV wide. Within that stretch it comes nearest at 1.12 eV, where ε is −14 + 46i across c and 8.8 + 49i along c."]}, "run_times": {"this_property": ["r²SCAN single point with independent-particle optics (12 atoms, 256 k-points, 129 bands, k·p interpolation between the k-points): 78 s on 4 vCPUs (AMD EPYC)."]}}